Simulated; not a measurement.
{"formula": "RbAgTmCl5", "space_group": "C2/c", "property": "effective masses", "method": {"name": "r²SCAN+rVV10 without spin–orbit coupling or phonons, as the bare bands' conductivity masses, averaged over each edge's carriers at 300 K", "program": "Our DFT code and BoltzTraP2 26.3.1"}, "notes": ["A carrier's mass is the harmonic mean over directions.", "The distance to the next band is the least at one k-point, among the states within 0.1 eV of the edge.", "A density-of-states mass gives the effective density of states at 300 K, and can lie under the conductivity mass where a band isn't parabolic.", "Real 4f levels, which are left out, can lie within the gap, and then take the place of a band edge.", "The remaining notes are on the crystal's structure and ground state.", "Tm is calculated as trivalent, with its 4f electrons held in the core, so their moment and levels are left out. Its PAW file is pslibrary's, regenerated with an added f projector that was set by agreement with VASP.", "Tm's empty 4f level may really lie below the conduction band, and narrow the gap.", "r²SCAN+rVV10 puts Cu's and Ag's filled d levels too high, so such a compound's gap is typically 1 to 2 eV too narrow, and can close."], "caution": "Some of these results are doubtful; see the notes after them.", "structure": {"cell": {"a": 8.313, "b": 12.075, "c": 9.659, "beta": 106.59}, "sites": [["Rb", "4e", 0, 0.3527, 0.25], ["Ag", "4e", 0, 0.6688, 0.25], ["Tm", "4a", 0, 0, 0], ["Cl", "4e", 0, 0.0796, 0.25], ["Cl", "8f", 0.1091, 0.1927, 0.5949], ["Cl", "8f", 0.1919, 0.4376, 0.9642]], "relaxed_in": "r²SCAN+rVV10", "starting_structure": "a calculated one from the Alexandria database"}, "values": {"electron_mass_mₑ": 0.54, "electron_masses_by_direction_mₑ": {"at 4° from [101]": 0.42, "along b": 0.5, "at 13° from [10−1]": 0.84}, "electron_density_of_states_mass_mₑ": 0.54, "effective_density_of_conduction_states_at_300_K_per_cm3": 9.9e+18, "conduction_bottom_at": "Γ", "distance_to_the_next_conduction_band_eV": 0.5, "hole_mass_mₑ": 3.1, "hole_masses_by_direction_mₑ": {"normal to the bc plane": 2.3, "along b": 3.2, "along c": 4.4}, "hole_density_of_states_mass_mₑ": 2.5, "effective_density_of_valence_states_at_300_K_per_cm3": 1e+20, "valence_top_at": "Γ", "distance_to_the_next_valence_band_eV": 0.1}, "ground_state": {"method": "r²SCAN+rVV10", "program": "our DFT code", "energy_above_hull_meV_per_atom": 44, "magnetic_order_without_4f_moments": "none"}, "notes_on_the_results": {"on_the_method": {"known_error": "We have no test on bands as narrow as its holes', whose masses depend strongly on the functional, and whose real carriers often hop as small polarons."}}, "run_times": {"this_property": ["Our DFT code, r²SCAN+rVV10 single point with band energies, 5 runs (16 atoms, 24 k-points): from 11 s (bands at 39 k-points) to 47 s (bands at 320 k-points) on 16 vCPUs (Intel Xeon), summing to 3.0 min.", "BoltzTraP2, band interpolation and Boltzmann transport (16 atoms, 5 bands, 339 irreducible k-points): 6 s on 4 vCPUs (Intel Xeon).", "Together these used 48 vCPU-minutes."]}}